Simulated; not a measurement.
{"formula": "Li2PtCl4", "space_group": "P4/mmm", "property": "spin–orbit splittings at the band edges", "method": {"name": "r²SCAN with spin–orbit coupling", "program": "dft", "known_error": "In our tests on 11 semiconductors with no atom heavier than tellurium, r²SCAN's split-off energies were typically 5% under the measured ones (in Carrier and Wei, arXiv:cond-mat/0403409), while its gaps are usually too narrow, and its spin splittings have had only one test against measurement (Sakano et al., arXiv:1205.3005)."}, "notes": ["The bands, and so the gap, were made self-consistent with spin–orbit coupling, with no atom moved.", "The crystal has an inversion, which with time reversal keeps every level twofold, so no band's spins are split.", "The remaining notes are on the crystal's structure and ground state.", "In our tests on compounds of Rh, Ir, Pd, Pt or Au with oxygen or a halogen, the gap in r²SCAN was typically 30 to 50% narrower than HSE06's, which may itself be too wide."], "caution": "The crystal's structure or ground state is in some doubt; see the notes after the results.", "structure": {"cell": {"a": 6.589, "c": 3.493}, "sites": [["Li", "2e", 0, 0.5, 0.5], ["Pt", "1a", 0, 0, 0], ["Cl", "4j", 0.2467, 0.2467, 0]], "relaxed_in": "r²SCAN", "starting_structure": "a guess, made by putting other elements into another crystal's structure, and relaxing or resizing it with learned potentials"}, "values": {"r²SCAN_gap_without_the_coupling_eV": 1.22, "r²SCAN_gap_with_the_coupling_eV": 1.15, "valence_top_at": "A", "conduction_bottom_at": "M", "valence_spin_splitting_meV": 0, "valence_spin_splitting_coefficient_α_eV_Å": 0, "conduction_spin_splitting_meV": 0, "conduction_spin_splitting_coefficient_α_eV_Å": 0}, "ground_state": {"method": "r²SCAN", "program": "dft", "energy_above_hull_meV_per_atom": 149, "magnetic_order": "none"}, "notes_on_the_results": {"notes": ["Without the coupling, neither edge is a threefold level that lies clear of the other bands, so no split-off energy is given.", "The remaining notes are on the crystal's structure and ground state.", "Another structure of this formula, one built by analogy with a form of Cs₂PtCl₄, in space group Cmcm, lies 60 meV per atom below the crystal."]}, "run_times": {"this_property": ["r²SCAN+SOC single point with band energies (7 atoms, 72 k-points, with a search for the band edges over many further k-points): 6 s on 16 vCPUs (Intel Xeon)."]}}